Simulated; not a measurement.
{"formula": "Tm2Ti2O7", "space_group": "Fd-3m", "property": "Raman spectrum", "method": {"name": "harmonic modes at Γ, from force constants, Born charges and Raman tensors by perturbation theory in r²SCAN, with Placzek's formula for a powder's areas at 532 nm and 300 K, off resonance", "program": "Our DFT code, with our own scripts for the modes, their symmetries and their areas", "known_error": "In our tests on 40 insulators, half of 110 measured Raman lines were met within 1.4%, and nine in ten within 7%; the line of largest area was the one that is measured strongest in 8 of 10 crystals (whose spectra we took from memory), and no efficiency was set against a measured one."}, "notes": ["Strongest means of largest area. Widths aren't calculated, and a narrow line may stand taller.", "Only a few kinds of bond are examined in naming a mode's motion, so it may also stretch others.", "Our tests of these vibrations against measurement had no crystal with a partly filled 4f shell in the core.", "The remaining notes are on the crystal's structure and ground state.", "A real form can lie above another if it is made at high pressure or temperature. DFT can also misrank two forms, as r²SCAN puts rutile above anatase, and hcp Co above bcc.", "Tm is calculated as trivalent, with its 4f electrons held in the core, so their moment and levels are left out. Its PAW file is pslibrary's, regenerated with an added f projector that was set by agreement with VASP.", "Tm's empty 4f level may really lie below the conduction band, and narrow the gap.", "The gap in r²SCAN is usually too narrow, unless a real 4f level lies inside it."], "caution": "Some of these results are doubtful; see the notes after them.", "structure": {"origin_choice": 2, "cell": {"a": 9.996}, "sites": [["Tm", "16c", 0, 0, 0], ["Ti", "16d", 0.5, 0.5, 0.5], ["O", "8a", 0.125, 0.125, 0.125], ["O", "48f", 0.4176, 0.125, 0.125]], "relaxed_in": "r²SCAN", "starting_structure": "a calculated one from the Materials Project"}, "values": {"lines_allowed_by_symmetry": 6, "strongest_line_cm-1": 310, "strongest_line_percent_of_area": 60, "strongest_line_efficiency_1e-9_per_cm_per_sr": 640, "total_efficiency_1e-9_per_cm_per_sr": 1100, "lines": [{"frequency_cm-1": 310, "symmetry": "T2g", "area_percent_of_strongest": 100, "kinetic_energy_and_motion": "O 100%"}, {"frequency_cm-1": 333, "symmetry": "Eg", "area_percent_of_strongest": 21, "kinetic_energy_and_motion": "O 100%"}, {"frequency_cm-1": 454, "symmetry": "T2g", "area_percent_of_strongest": 2, "kinetic_energy_and_motion": "O 100%"}, {"frequency_cm-1": 515, "symmetry": "A1g", "area_percent_of_strongest": 45, "kinetic_energy_and_motion": "O 100%"}, {"frequency_cm-1": 583, "symmetry": "T2g", "area_percent_of_strongest": "<1", "kinetic_energy_and_motion": "O 100%"}, {"frequency_cm-1": 802, "symmetry": "T2g", "area_percent_of_strongest": "<1", "kinetic_energy_and_motion": "O 100%; stretches Ti–O"}], "optical_modes_by_where_symmetry_allows_them": {"Raman": "A1g + Eg + 4T2g", "infrared": "7T1u", "neither Raman nor infrared": "3A2u + 3Eu + 2T1g + 4T2u"}, "mean_electronic_permittivity": 5.39}, "ground_state": {"method": "r²SCAN", "program": "our DFT code", "energy_above_hull_meV_per_atom": 16, "magnetic_order_without_4f_moments": "none"}, "notes_on_the_results": {"notes": ["For the three strongest lines, the sites with at least 15% of the kinetic energy are: O2 (98%) in the T2g line at 310 cm⁻¹; O2 (100%) in the A1g line at 515 cm⁻¹; O2 (100%) in the Eg line at 333 cm⁻¹. An element's sites are numbered in the structure's order.", "The lowest frequency is too near zero to tell whether the crystal would distort, since for such a vibration a real one under 20 cm⁻¹ can't be told from an imaginary one.", "A separate calculation of its harmonic spectrum, by frozen waves, found no imaginary mode at its own wavevectors.", "The remaining notes are on the crystal's structure and ground state.", "The crystal lies 16 meV per atom above another structure of this formula, one from the Materials Project in space group P2_1."]}, "run_times": {"this_property": ["Our DFT code, r²SCAN DFPT Γ-point phonons, permittivity and Born charges with their ground state (22 atoms, 4×4×4 k-mesh, 6×6×6 k-mesh for the field's response in a reduced basis): 6.0 min on 16 vCPUs (AMD EPYC).", "Our DFT code, r²SCAN DFPT Raman tensors and χ⁽²⁾ with their ground state (22 atoms, 3×3×3 k-mesh, 6×6×6 k-mesh for the field's response in a reduced basis): 25 min on 16 vCPUs (Intel Xeon).", "Together these used 8.4 vCPU-hours."]}}